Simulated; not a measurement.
{"formula": "Dy", "space_group": "P6_3/mmc", "property": "sound speeds, the Debye temperature, and rough estimates of the thermal conductivity", "method": {"name": "Christoffel's equation for sound, starting from the crystal as relaxed in MS2", "program": "VASP 6.6.1", "run_in": "MS2", "by_quantity": ["Debye temperature, longitudinal speed of sound, transverse speed of sound: MS2, from the elastic constants"], "in_general": "The elastic constants, from strained cells in the ground state's own method, give the speeds and the Debye temperature. Cahill's model gives the conductivity of a glass, and Slack's formula a rough one for the crystal, with no scattering calculated and the anharmonicity guessed from Poisson's ratio. In our test on 51 measured crystals, with r²SCAN's elastic constants, Slack's was typically off by a factor of 2.6, either way. The ground state's own program gives the stresses. Our own scripts fit the elastic constants to them, and apply the published formulas.", "caveats": ["Our PAW files hold the 4f electrons of Dy in the core, as those of a trivalent ion, so its 4f moments and levels are left out unless a method treats that shell by name."]}, "structure": {"cell": {"a": 3.562, "c": 5.541}, "sites": [["Dy", "2c", "1/3", "2/3", 0.25]], "relaxed_in": "MS2", "starting_structure": "a measured one from the Crystallography Open Database"}, "values": {"longitudinal_sound_speed_of_a_polycrystal_in_km/s": 2.95, "shear_sound_speed_of_a_polycrystal_in_km/s": 1.73, "Debye_mean_of_the_sound_speeds_in_km/s": 1.92, "highest_sound_speed_in_any_direction_in_km/s": 3.16, "lowest_sound_speed_in_any_direction_in_km/s": 1.72, "acoustic_impedance_of_a_polycrystal_in_MRayl": 26.1, "Debye_temperature_from_the_elastic_constants_in_K": 183, "least_lattice_thermal_conductivity_at_300_K_by_Cahill's_model_in_W/(m_K)": 0.36, "lattice_thermal_conductivity_at_300_K_by_Slack's_formula_in_W/(m_K)": null}, "notes_on_the_results": {"notes": ["Sound, from the elastic constants by VASP's MS2: in a polycrystal 2.95 km/s lengthwise and 1.73 in shear, from a bulk modulus of 41.5 GPa, a shear modulus of 26.6 GPa and a density of 8.86 g/cm³. Its acoustic impedance is 26.1 MRayl.", "The three waves' speeds in km/s are 2.86, 1.74 and 1.72 along a; 3.16, 1.72 and 1.72 along c. Over all directions they range from 1.72 to 3.16.", "Debye temperature: 183 K, from a mean speed of 1.92 km/s, which is over the single crystal's directions and weights the slowest waves most.", "Cahill's model gives 0.36 W/(m K) at 300 K for the conductivity that its lattice would have as a glass, which is roughly the least that it could have.", "In MS2 it is a metal, whose electrons carry and scatter heat, so Slack's estimate is left out."]}, "run_times": {"this_calculation": ["The learned potential PET-OMat, finite-difference Hessian to precondition DFT's relaxation, 4 runs (2 atoms): 1 to 7 s each on 4 vCPUs (AMD EPYC), summing to 16 s.", "VASP, MS2 relaxation in a fixed cell for the elastic constants, 2 runs (2 atoms, 7,935 k-points, 1 step): 53 to 67 s each on 16 vCPUs (AMD EPYC).", "VASP, MS2 relaxation in a fixed cell for the elastic constants, 2 runs (2 atoms, 7,935 k-points, 3 steps): 8.6 to 15 min each on 32 vCPUs (AMD EPYC).", "Together these used 13 vCPU-hours."]}}